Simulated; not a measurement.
{"material": "Ti on 6H-SiC(0001)", "family": "contacts to silicon carbide", "design": {"semiconductor": "6H-SiC", "face": "(0001)", "contact": "Ti"}, "name": "Ti on 6H-SiC(0001)", "semiconductor": "6H-SiC", "semiconductor_face": "(0001)", "contact": "Ti", "contact_structure": "hcp", "contact_space_group": "P6_3/mmc", "spin": "none, so any magnetic order is left out", "terminating_element": null, "segregated_element": null, "method": "Periodic cells of alternating semiconductor and contact, each with two interfaces and its own orientation of the contact, which takes the strain. The learned potential PET-MAD chose each cell's endings and arrangement. Our DFT code then relaxed all but the semiconductor's middle in r²SCAN (PAW, 480 eV). A barrier joins r²SCAN's Fermi level to the bulk's HSE06 band edges through the electrostatic potential in that middle, with spin–orbit coupling in the valence edge. It is the named face's, and the interface energy is the mean of that face's and the opposite one's. The interface energy is against the bulk semiconductor and the strained contact, whose strain energy is the learned potential's, at the chemical potentials given, and against the pure element for any added atoms. A relaxation has settled once its forces are under 0.12 eV/Å and the next step promises under 0.03 eV, or once they are under 0.35 eV/Å and two steps have gained under 0.03 eV.", "check_against_measurements": {"summary": "This method failed its comparison with measurements on such contacts. Against 8 published barriers of cleanly laid or reacted contacts on bare 6H-SiC, it was 0.39 eV off (root mean square), and 0.18 eV too high on average. Seven more, on oxygen-covered 3C-SiC, were 0.71 eV too low. Over all 15, the difference between two contacts was 0.51 eV off, which is worse than the 0.41 eV of predicting none, and had the right sign in only 12 of 23 pairs that differ by 0.2 eV or more. Most compounds, and interface energies, are unchecked. The calculated gaps are 0.11 to 0.14 eV under the measured ones in Hara's thesis (Kyoto University). So these values are this method's, and aren't known to be a real contact's.", "properties": {}}, "notes": ["a negative interface energy may mean that the two crystals gain by reacting, or may come from a free chemical potential's being put in the middle of its range. The barrier is that of the arrangements found, and another search could give a different one", "on this polar face the barrier is rough, as the potential's slope in the semiconductor's middle is followed in a straight line to the face", "every interface is clean and at 0 K; the search lets the outer 3 to 4 Å of each crystal mix, which for a reactive metal can take up most or all of the contact, as that may be only 11 Å thick", "the search is short and can miss the lowest arrangement, and the barriers have no image lowering or band bending", "the k-mesh is shifted to leave out the zone's centre, so states at a band's very edge aren't sampled; a negative barrier means that the Fermi level lies in the band, and its size is rough", "VASP supplied the band edges' small steps from the k-mesh to the true extrema, and the spin–orbit shift", "the search could add or remove outer atoms, so the element that meets the contact needn't be the one that usually ends this face"], "electron_barrier_eV": 0.95, "hole_barrier_eV": 1.96, "hse06_band_gap_eV": 2.91, "interface_energy_J_per_m2": -2.19, "values_are": "means over the cells", "cells_without_a_result": 0, "barrier_standard_error_eV": 0.27, "barrier_standard_error_is": "from the 0.27 eV by which such a contact's cells usually scatter", "chemical_potentials_against_the_elements_eV": {"Si": -0.36, "C": -0.36, "Ti": 0.0}, "cells": [{"contact_face": "(0001)", "contact_strains_percent": [4.8, 4.8], "area_angstrom2": 24.6, "formula": "C27Si24Ti18", "electron_barrier_eV": 0.95, "hole_barrier_eV": 1.96, "interface_energy_J_per_m2": -2.19, "rough_electron_barrier_at_the_opposite_face_eV": 0.29, "k_mesh": [6, 6, 1], "largest_force_eV_per_angstrom": 0.08, "relaxation_settled": true, "thickest_mixed_layer_angstrom": 1.2, "contact_atoms": 18, "contact_atoms_over_3.6_angstrom_from_the_semiconductors": 9, "structure_from_the_learned_potential": {"lattice_angstrom": [[0.0, 5.329, 0.0], [-4.615, -2.664, 0.0], [0.011, -0.008, 33.48]], "species": ["Ti", "Ti", "Ti", "Ti", "Ti", "Ti", "C", "C", "C", "Si", "Si", "Si", "C", "C", "C", "Si", "Si", "Si", "C", "C", "C", "Si", "Si", "Si", "C", "C", "C", "Si", "Si", "Si", "C", "C", "C", "Si", "Si", "Si", "C", "C", "C", "Si", "Si", "Si", "C", "C", "C", "Si", "Si", "Si", "C", "C", "C", "Si", "Si", "Si", "Ti", "Ti", "Ti", "C", "C", "C", "Ti", "Ti", "Ti", "Ti", "Ti", "Ti", "Ti", "Ti", "Ti"], "cartesian_positions_angstrom": [[-1.551, 4.44, -14.199], [-0.013, 1.778, -14.199], [-3.087, 1.778, -14.199], [-4.615, 2.661, -11.949], [-3.077, -0.004, -11.949], [-1.538, 2.661, -11.949], [-1.539, 0.888, -10.408], [-3.078, 3.552, -10.408], [-4.616, 0.887, -10.408], [-3.077, 1.776, -9.734], [-1.539, 4.44, -9.734], [-4.615, -0.889, -9.734], [-1.54, -0.888, -7.867], [-3.077, 1.777, -7.867], [-4.615, -0.889, -7.867], [-4.616, -2.666, -7.224], [-1.538, 2.664, -7.225], [-3.078, 0.0, -7.225], [-3.078, -0.0, -5.348], [-0.001, -0.001, -5.347], [-1.539, 2.664, -5.348], [-0.001, 1.776, -4.713], [-1.54, 4.44, -4.713], [-3.077, 1.776, -4.713], [0.0, 1.776, -2.831], [-1.538, 4.441, -2.831], [-3.077, 1.776, -2.831], [-1.538, 0.888, -2.204], [-3.077, -1.776, -2.204], [0.0, 3.553, -2.204], [-1.538, 0.888, -0.317], [-3.077, -1.776, -0.317], [0.0, 3.553, -0.317], [-3.077, 0.0, 0.314], [0.0, 0.0, 0.314], [-1.538, 2.664, 0.314], [-3.077, 0.0, 2.206], [0.0, 0.0, 2.206], [-1.538, 2.664, 2.206], [-1.538, 0.888, 2.831], [-3.077, -1.776, 2.831], [0.0, 3.553, 2.831], [-1.537, 0.888, 4.731], [-3.076, -1.778, 4.731], [-0.0, 3.552, 4.731], [0.002, 1.776, 5.342], [-1.538, 4.441, 5.342], [-3.076, 1.775, 5.342], [-3.08, 1.777, 7.245], [-1.542, 4.442, 7.245], [-0.004, 1.777, 7.245], [-0.003, 5.329, 7.835], [-1.541, 2.664, 7.835], [-3.08, -0.0, 7.835], [-1.537, 4.443, 9.88], [-3.075, 1.779, 9.88], [-4.614, -0.886, 9.88], [-3.073, 0.003, 11.126], [-1.534, 2.667, 11.126], [-4.611, 2.667, 11.126], [-3.073, 3.556, 12.219], [-1.534, 0.891, 12.219], [-4.611, 0.891, 12.219], [-3.088, 1.776, 14.716], [-0.011, 1.775, 14.716], [-1.549, 4.441, 14.716], [-1.541, 2.656, 16.958], [-3.079, -0.008, 16.958], [-0.003, 5.321, 16.959]]}, "structure_relaxed_in_r2scan": {"lattice_angstrom": [[0.0, 5.329, 0.0], [-4.615, -2.664, 0.0], [0.016, -0.01, 33.401]], "species": ["Ti", "Ti", "Ti", "Ti", "Ti", "Ti", "C", "C", "C", "Si", "Si", "Si", "C", "C", "C", "Si", "Si", "Si", "C", "C", "C", "Si", "Si", "Si", "C", "C", "C", "Si", "Si", "Si", "C", "C", "C", "Si", "Si", "Si", "C", "C", "C", "Si", "Si", "Si", "C", "C", "C", "Si", "Si", "Si", "C", "C", "C", "Si", "Si", "Si", "Ti", "Ti", "Ti", "C", "C", "C", "Ti", "Ti", "Ti", "Ti", "Ti", "Ti", "Ti", "Ti", "Ti"], "cartesian_positions_angstrom": [[-1.539, 4.437, -14.149], [-0.001, 1.776, -14.149], [-3.075, 1.775, -14.149], [-4.615, 2.663, -11.936], [-3.077, -0.001, -11.936], [-1.539, 2.663, -11.935], [-1.54, 0.888, -10.4], [-3.078, 3.552, -10.4], [-4.616, 0.888, -10.4], [-3.078, 1.776, -9.751], [-1.539, 4.44, -9.751], [-4.616, -0.889, -9.751], [-1.539, -0.888, -7.87], [-3.078, 1.776, -7.87], [-4.616, -0.888, -7.87], [-4.616, -2.664, -7.236], [-1.539, 2.664, -7.236], [-3.077, 0.0, -7.236], [-3.078, -0.001, -5.346], [-0.001, -0.0, -5.346], [-1.539, 2.664, -5.346], [-0.001, 1.776, -4.715], [-1.539, 4.44, -4.715], [-3.078, 1.776, -4.715], [0.0, 1.776, -2.831], [-1.538, 4.441, -2.831], [-3.077, 1.776, -2.831], [-1.538, 0.888, -2.204], [-3.077, -1.776, -2.204], [0.0, 3.553, -2.204], [-1.538, 0.888, -0.317], [-3.077, -1.776, -0.317], [0.0, 3.553, -0.317], [-3.077, 0.0, 0.314], [0.0, 0.0, 0.314], [-1.538, 2.664, 0.314], [-3.077, 0.0, 2.206], [0.0, 0.0, 2.206], [-1.538, 2.664, 2.206], [-1.538, 0.888, 2.831], [-3.077, -1.776, 2.831], [0.0, 3.553, 2.831], [-1.539, 0.889, 4.718], [-3.078, -1.776, 4.718], [-0.001, 3.554, 4.718], [-0.001, 1.777, 5.342], [-1.54, 4.442, 5.342], [-3.078, 1.777, 5.342], [-3.079, 1.777, 7.222], [-1.54, 4.442, 7.221], [-0.002, 1.777, 7.221], [-0.002, 5.33, 7.855], [-1.541, 2.665, 7.855], [-3.079, 0.001, 7.855], [-1.541, 4.442, 9.911], [-3.079, 1.777, 9.911], [-4.618, -0.887, 9.911], [-3.079, 0.001, 11.14], [-1.541, 2.665, 11.14], [-4.618, 2.665, 11.14], [-3.08, 3.554, 12.253], [-1.542, 0.889, 12.253], [-4.618, 0.89, 12.253], [-3.065, 1.766, 14.775], [0.013, 1.766, 14.775], [-1.526, 4.431, 14.775], [-1.527, 2.654, 16.971], [-3.066, -0.01, 16.972], [0.011, 5.319, 16.972]]}}], "notes_on_the_results": {"notes": ["the chemical potentials given are in the middle of the range that the two crystals allow; the search could add or remove atoms at those, as if from a reservoir, and the interface energy includes what that gained; had the two crystals been their only source, with pure elements left over, the same cells would give about −1.8 J/m², or less if those elements reacted in turn"]}, "run_times": ["structure search with the learned potential PET-MAD, 2 runs (69 to 160 atoms): 333 to 944 s each on 16 vCPUs (AMD EPYC).", "r²SCAN relaxation in our DFT code (69 atoms): 63 s on 16 vCPUs (AMD EPYC).", "r²SCAN single point in our DFT code (69 atoms): 193 s on 16 vCPUs (Intel Xeon)."]}